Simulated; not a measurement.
{"formula": "ZnGa6Sn", "space_group": "P-1", "property": "band gap", "method": {"name": "HSE06, without phonons or spin–orbit coupling", "program": "dft", "known_error": "In our tests HSE06 closed several narrow gaps, of up to 0.3 eV, and an optical one of 0.75 eV. A zero can also be false where the real crystal has a lower symmetry."}, "notes": ["The remaining notes are on the crystal's structure and ground state.", "r²SCAN puts grey tin, the reference for Sn, about 0.1 eV per atom too far below white tin, the metal (against the real difference in Mehl et al., arXiv:2010.07168). So a metal's formation energy can be about 0.1 eV too high for each Sn atom, as our fit to measured intermetallics also finds, with a wide scatter. That changes its energy above the hull only where elemental Sn is a competing phase."], "values": {"band_gap_eV": 0.0, "band_gap_with_spin_orbit_eV": null}, "structure": {"cell": {"a": 4.289, "b": 5.571, "c": 7.32, "alpha": 62.26, "beta": 85.97, "gamma": 84.3}, "sites": [["Zn", "1a", 0, 0, 0], ["Ga", "2i", 0.2509, 0.6423, 0.8785], ["Ga", "2i", 0.2528, 0.0961, 0.3676], ["Ga", "2i", 0.4998, 0.2403, 0.7944], ["Sn", "1g", 0, 0.5, 0.5]], "relaxed_in": "r²SCAN", "starting_structure": "a calculated one from the Alexandria database"}, "ground_state": {"method": "r²SCAN", "program": "dft", "energy_above_hull_meV_per_atom": 115, "band_gap_eV": 0.0, "band_gap_with_spin_orbit_eV": 0.0, "magnetic_order": "none"}, "notes_on_the_results": {"notes": ["HSE06 with spin–orbit coupling wasn't run, since so plain a metal would have no gap with it either."]}, "run_times": {"this_property": ["HSE06 single point with band energies (8 atoms, 105 k-points, bands at 13 k-points): 21 s on 16 vCPUs (AMD EPYC)."]}}